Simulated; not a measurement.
{"formula": "Hf3Pd3Al2", "space_group": "P6_3/mcm", "property": "plasma frequency and Fermi velocity", "method": {"name": "r²SCAN", "program": "The DFT code and BoltzTraP2 26.3.1", "known_error": "In our tests on 28 metals, its plasma frequencies missed the measured ones by 13% in the median and were mostly too high, most of all in the magnets Fe and FeSn, at 1.7 and 2.6 times the measured."}, "notes": ["BoltzTraP2 interpolated the bands from 1008 irreducible k-points. The sums over the Fermi surface are at 300 K, without spin–orbit coupling. The plasma frequency is Drude's, unscreened. All electrons are taken to have one mean free path λ, which isn't calculated. Correlations that make electrons heavier are left out."], "structure": {"cell": {"a": 7.85, "c": 5.222}, "sites": [["Hf", "6g", 0.2492, 0, 0.25], ["Pd", "6g", 0.5969, 0, 0.25], ["Al", "4d", "1/3", "2/3", 0]], "relaxed_in": "r²SCAN", "starting_structure": "a calculated one from the Alexandria database"}, "values": {"plasma_frequency_eV": 2.72, "rms_fermi_velocity_1e5_m_per_s": 3.19, "resistivity_times_mean_free_path_1e-16_ohm_m2": 22.3, "lowest_plasma_frequency_eV": 2.31, "highest_plasma_frequency_eV": 3.39, "resistivity_times_mean_free_path_along_best_axis_1e-16_ohm_m2": 14.7, "resistivity_times_mean_free_path_along_worst_axis_1e-16_ohm_m2": 30.1}, "ground_state": {"method": "r²SCAN", "program": "dft", "energy_above_hull_meV_per_atom": 5, "magnetic_order": "none"}, "notes_on_the_results": {"notes": ["The plasma frequency is 2.31 eV in the ab plane and 3.39 along c, with a root mean square of 2.72. On their own k-mesh, these sums have 0.48 states per eV and atom at the Fermi level.", "The resistivity times λ is 30.1 × 10⁻¹⁶ Ω m² in the ab plane and 14.7 along c, with a harmonic mean of 22.3."]}, "run_times": {"this_property": ["r²SCAN single point with band energies, 10 runs (16 atoms, 200 k-points): from 11 s (bands at 35 k-points) to 54 s (bands at 504 k-points) on 16 vCPUs (AMD EPYC), summing to 5.8 min.", "BoltzTraP2, band interpolation and Boltzmann transport, 5 runs (16 atoms): from 3 s (10 bands, 35 irreducible k-points) to 11 s (12 bands, 1,008 irreducible k-points) on 4 vCPUs (AMD EPYC), summing to 27 s.", "Together these used 94 vCPU-minutes."]}}